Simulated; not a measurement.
{"formula": "RuO(PO4)", "space_group": "C2/c", "property": "a calculation that gave no result", "of": {"calculation": "a fit to the energies of spin orders", "settings": {"transition": "Néel"}}, "method": {"name": "a fit to the energies of spin orders, for the crystal as relaxed in r²SCAN", "program": "The DFT code for the ground state"}, "notes": ["Those differ slightly, which adds to the error of any difference between the runs, and can by itself fail a check.", "The remaining notes are on the crystal's structure and ground state.", "r²SCAN can choose the wrong magnetic order, or give one to a crystal that really has none."], "caution": "The crystal's structure or ground state is in some doubt; see the notes after the results.", "structure": {"cell": {"a": 7.287, "b": 7.187, "c": 7.175, "beta": 119.74}, "sites": [["Ru", "4a", 0, 0, 0], ["P", "4e", 0, 0.3809, 0.25], ["O", "4e", 0, 0.9371, 0.25], ["O", "8f", -0.0084, 0.2623, 0.0668], ["O", "8f", 0.1903, 0.5114, 0.3423]], "relaxed_in": "r²SCAN", "starting_structure": "a calculated one from the Alexandria database"}, "ground_state": {"method": "r²SCAN", "program": "dft", "energy_above_hull_meV_per_atom": 7, "magnetic_order": "antiferromagnetic"}, "notes_on_the_results": {"notes": ["The calculation in r²SCAN gave no ordering temperature. The couplings were to be fitted to the energies of collinear orders. 16 runs were made, in cells of up to 28 atoms, of which 7 are left out, for moments that changed their sizes or directions. The k-meshes have 60 to 128 points. That leaves too few to fix the couplings, so there are no values. Spins that turn over or change size with their order don't follow a Heisenberg model.", "The remaining notes are on the crystal's structure and ground state.", "The crystal lies 7 meV per atom above another structure of this formula, one from our own calculations in space group C2/c too but with its atoms arranged differently.", "Without a U, the gap in r²SCAN of a compound with moments on an open d shell can be several times too narrow.", "The ground state leaves out spin–orbit coupling, which is strong on Ru, and can change or remove the moments, and with them the order and any gap."]}, "run_times": {"this_calculation": ["r²SCAN single point, 19 runs (spin-polarised): from 8 s (14 atoms, 128 k-points) to 25 s (28 atoms, 64 k-points) on 16 vCPUs, summing to 5.0 min.", "r²SCAN single point, 3 runs (28 atoms, 64 k-points, spin-polarised): 47 to 79 s each on 16 vCPUs, summing to 3.3 min.", "Together these used 2.2 vCPU-hours."]}}